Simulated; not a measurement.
{"formula": "Ca2RhZn", "space_group": "P2_1/m", "property": "electric field gradients and quadrupole couplings", "method": {"name": "r²SCAN", "program": "dft", "known_error": "In our tests on 74 crystals, 83 quadrupole couplings of various elements lay typically 10% from the measured ones, and within 25% four times in five, though small ones can be far off."}, "notes": ["The gradients are for atoms at rest. Vzz is the tensor's principal value of largest size. A coupling is the size of eQVzz/h, for the isotope's tabulated quadrupole moment Q (Stone, IAEA, INDC(NDS)-0833, 2021). A site's number counts its element's sites in the structure's order."], "caution": "Some of these results are doubtful; see the notes after them.", "values": {"sites": {"Ca1": {"Vzz_1e21_V_per_m2": -1.4, "asymmetry": 0.13, "isotope": "43Ca", "quadrupole_coupling_size_MHz": 1.38, "highest_NQR_line_MHz": 0.295}, "Ca2": {"Vzz_1e21_V_per_m2": 1.04, "asymmetry": 0.63, "isotope": "43Ca", "quadrupole_coupling_size_MHz": 1.02, "highest_NQR_line_MHz": 0.21}, "Rh": {"Vzz_1e21_V_per_m2": 3.2, "asymmetry": 0.71}, "Zn": {"Vzz_1e21_V_per_m2": 6.17, "asymmetry": 0.87, "Vzz_axis": "at 89° to its shortest bond (to Rh)", "isotope": "67Zn", "quadrupole_coupling_size_MHz": 18.2, "highest_NQR_line_MHz": 4.92}}}, "structure": {"cell": {"a": 5.877, "b": 4.175, "c": 8.292, "beta": 109.82}, "sites": [["Ca", "2e", 0.1924, 0.25, 0.4204], ["Ca", "2e", 0.7281, 0.25, 0.9377], ["Rh", "2e", 0.1675, 0.25, 0.7791], ["Zn", "2e", 0.6465, 0.25, 0.2812]], "relaxed_in": "r²SCAN", "starting_structure": "a calculated one from the Alexandria database"}, "ground_state": {"method": "r²SCAN", "program": "dft", "energy_above_hull_meV_per_atom": 0, "magnetic_order": "none"}, "notes_on_the_results": {"notes": ["At Ca1, Ca2 and Rh, a coarser mesh of k-points may change the gradient by up to a quarter, or by 0.04 × 10²¹ V/m² where it is small.", "Where the asymmetry is near 1, Vzz's sign and axis say little."]}, "run_times": {"this_property": ["r²SCAN single point with electric field gradients, 2 runs (8 atoms): 16 s (968 k-points) and 26 s (2,112 k-points) on 16 vCPUs (AMD EPYC)."]}}